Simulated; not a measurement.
{"material": "amorphous SiO₂/largely crystalline HfO₂ with an oxide layer of 75% Ga and 25% Tl", "family": "dipole layers between amorphous silica and largely crystalline hafnia", "design": {"dopant": "Tl", "codopant": "Ga", "share": 75}, "added_cations_1e14_per_cm2": {"Ga": 5.44, "Tl": 1.81}, "method": "Learned potentials made this structure. NEP89 quenched the two films, and PET-MAD relaxed them, and then, with every mass set to 25 u, melted the middle of the stack at 5000 K, held it at 3200 K for 4.5 ps, cooled it to 1400 K in 9 ps and then to 100 K, and relaxed it. r²SCAN at 500 eV (PAW, Γ point, dipole correction) then relaxed it for up to 12 steps, towards 0.12 eV/Å. Atoms tagged 0 stayed where the potentials put them, and those tagged 2 moved as one body. The undoped stacks' and crystalline oxides' values were calculated beforehand in the DFT code, with the same PAW files. A threshold shift is the vacuum step of a blank, which is the same stack with a layer of HfO₂, less this stack's.", "check_against_measurements": "This method missed its check: for six elements, differences between mean shifts were 0.32 V off, where 0.25 was allowed and predicting no change gives 0.44. That supports a large change's direction, and not its size. The other quantities are unchecked. No measured shift was compared for Ga. No measured shift was compared for Tl.", "limits": "There is no silicon channel, gate metal or fixed charge, and the layer was put at the interface by hand. The potentials have no explicit long-range electrostatics. PET-MAD's energies favour large dipoles more than r²SCAN's do, so it probably exaggerates differences between layers. The slab's free faces can set its gap. The melt's height is fixed by an assumed volume for each oxide, which the added thickness mostly repeats.", "note": "This is one small glass. Its step scatters from glass to glass by 0.6 to 1.2 V, depending on the layer, so only the mean of many is a prediction. A state's shares are as the DFT code divides it among the atoms, and another division would give other shares.", "zero_of_the_shifts": "The blank only adds HfO₂ to HfO₂, which should shift nothing, yet its vacuum step lies 0.26 ± 0.05 V from that of the stack with no layer, for an unknown cause. So the zero of these shifts is unsure by about that much, and those from the blank were mostly more negative than the measured ones.", "threshold_shift_of_all_cells_V": {"mean": -0.435, "standard_error": 0.077, "cells": 125, "mean_from_the_stack_with_no_layer": -0.174}, "r2SCAN": {"vacuum_step_hafnia_less_silica_eV": -0.237, "slab_gap_eV": 3.011, "highest_filled_state_shares": {"O": 0.95, "Si": 0.01, "Hf": 0.01, "Ga": 0.03, "Tl": 0.0}, "lowest_empty_state_shares": {"O": 0.49, "Si": 0.02, "Hf": 0.04, "Ga": 0.38, "Tl": 0.07}, "threshold_shift_V": -0.77, "largest_force_left_eV_per_angstrom": 0.06, "dopants": {"Ga": {"effective_coordination_number": 3.84, "oxygen_bond_angstrom": 1.857, "share_of_its_oxygens_on_Si": 0.12, "share_of_its_oxygens_on_Hf": 0.65}, "Tl": {"effective_coordination_number": 3.23, "oxygen_bond_angstrom": 2.658, "share_of_its_oxygens_on_Si": 0.5, "share_of_its_oxygens_on_Hf": 0.38}}, "Si_O_Si_bridges": 47, "oxygens_on_one_Si": 2, "O_O_bonds": 0}, "structure_from_the_learned_potentials": {"cell_angstrom": [10.5, 10.5, 29.0], "elements": "O Si O Si O O O O O O Si O Si O O O O Si O Si O O O Si O O Si O O O O Si Si Si O O Si O Si O O O O O O O Si Si Si O Si O Si Si O Si O O O O Si O Si Si O O O O O O Si O O Hf O O Hf Hf Hf Hf O Hf O O Hf O Hf Hf Hf Hf O Hf O O O Hf O O Hf Hf O O O O O O O O O O O Hf Hf O O O O O Hf O Hf Hf O Hf Hf O O O Hf O O O O O O O Hf O O O O O O O Ga Ga O Ga O Ga O O Ga O O Tl O Tl O O Ga O", "tags": "011100111010010010100100011001100000111000110001110100000111101111111011211212222112122221111221122112222122121211212221211211122221121111121211111111111111111111", "positions_angstrom": [[3.092, 1.121, 7.696], [0.272, 8.066, 11.675], [5.316, 5.807, 9.973], [5.901, 8.992, 10.967], [2.183, 6.984, 5.905], [3.866, 6.94, 7.946], [1.663, 2.133, 9.775], [0.174, 6.831, 10.621], [2.683, 0.775, 11.755], [9.058, 6.115, 8.614], [2.747, 9.855, 10.921], [5.565, 9.463, 7.538], [1.804, 0.98, 8.662], [0.549, 2.343, 12.246], [3.583, 2.873, 5.882], [0.832, 9.074, 6.544], [9.359, 2.142, 10.342], [8.568, 6.41, 7.104], [2.108, 10.097, 9.459], [7.041, 9.083, 8.099], [3.903, 4.361, 8.179], [0.073, 4.368, 9.32], [1.005, 6.893, 8.217], [4.42, 4.039, 6.665], [9.868, 6.897, 6.214], [5.862, 7.611, 11.812], [9.472, 2.034, 11.968], [9.535, 0.22, 5.535], [8.294, 2.97, 8.165], [9.469, 9.008, 11.42], [4.344, 9.482, 10.849], [8.001, 0.454, 6.068], [0.483, 0.132, 6.27], [3.167, 1.306, 6.091], [6.786, 10.088, 5.33], [8.024, 4.979, 6.481], [2.806, 5.04, 11.737], [6.752, 5.19, 12.333], [8.246, 4.608, 12.019], [7.524, 7.674, 7.346], [7.779, 2.079, 5.89], [0.487, 0.898, 7.717], [6.751, 8.712, 9.621], [9.508, 5.328, 12.641], [7.997, 10.326, 7.597], [5.934, 3.531, 6.872], [3.774, 6.914, 6.301], [9.146, 3.504, 9.463], [1.908, 2.168, 11.379], [1.761, 8.761, 11.578], [7.532, 3.424, 6.813], [4.22, 5.567, 12.35], [3.947, 5.738, 9.052], [5.308, 9.598, 5.941], [4.627, 8.132, 5.59], [0.841, 7.464, 6.693], [4.285, 0.281, 5.523], [9.046, 0.668, 12.659], [6.879, 10.113, 11.631], [0.208, 7.516, 13.187], [8.338, 9.741, 12.375], [4.343, 5.45, 5.837], [0.047, 6.036, 9.232], [5.568, 6.044, 11.578], [8.223, 4.463, 10.409], [1.61, 5.411, 12.71], [2.906, 3.405, 11.683], [2.755, 5.639, 10.193], [7.828, 8.945, 13.608], [1.712, 0.873, 5.459], [0.263, 5.922, 13.522], [6.793, 8.447, 16.326], [3.797, 3.139, 21.663], [6.632, 8.516, 18.287], [8.025, 1.428, 20.028], [8.998, 8.386, 23.618], [1.424, 8.355, 18.432], [10.294, 3.134, 23.246], [2.383, 8.387, 22.145], [5.046, 3.135, 23.247], [6.518, 10.135, 21.855], [6.81, 1.331, 18.35], [10.428, 8.445, 19.839], [9.047, 6.634, 21.66], [9.593, 10.362, 19.634], [8.997, 1.388, 23.617], [10.294, 6.634, 23.245], [10.296, 10.134, 23.246], [7.631, 1.385, 22.142], [1.403, 5.014, 18.383], [5.573, 10.249, 18.031], [3.94, 3.047, 19.512], [5.595, 6.743, 18.138], [9.046, 10.134, 21.66], [3.748, 8.388, 23.621], [6.6, 4.947, 18.167], [10.474, 1.708, 19.216], [3.748, 4.891, 23.622], [2.382, 4.888, 22.146], [4.107, 6.646, 19.557], [5.252, 2.704, 17.685], [0.938, 4.885, 23.668], [3.748, 1.388, 23.62], [8.998, 4.886, 23.618], [1.269, 6.637, 21.857], [8.247, 6.162, 17.776], [9.048, 3.135, 21.659], [6.191, 8.384, 23.666], [0.339, 10.059, 17.974], [6.52, 3.134, 21.857], [8.005, 1.264, 16.499], [5.046, 10.134, 23.247], [1.702, 1.238, 17.69], [7.825, 8.099, 19.944], [6.19, 1.384, 23.668], [5.943, 4.941, 16.262], [1.269, 3.135, 21.858], [1.269, 10.137, 21.858], [7.632, 4.885, 22.142], [8.19, 10.06, 18.275], [2.381, 1.386, 22.146], [9.273, 6.666, 19.525], [2.617, 8.337, 20.044], [7.631, 8.385, 22.143], [4.101, 10.21, 19.54], [2.663, 4.905, 20.028], [5.25, 1.46, 19.847], [3.797, 10.136, 21.662], [5.045, 6.634, 23.246], [6.518, 6.634, 21.855], [3.798, 6.638, 21.662], [7.894, 4.956, 20.024], [7.829, 3.213, 18.113], [0.94, 8.385, 23.67], [0.239, 6.72, 17.97], [2.98, 1.474, 16.12], [9.277, 3.328, 19.562], [5.122, 4.739, 19.555], [0.013, 4.931, 19.872], [0.94, 1.384, 23.67], [9.701, 8.887, 15.804], [6.19, 4.884, 23.668], [5.109, 8.464, 19.793], [0.376, 5.571, 15.073], [8.19, 8.11, 15.17], [6.833, 3.94, 15.106], [0.132, 1.43, 16.323], [9.389, 10.438, 16.56], [2.661, 1.332, 19.878], [4.494, 2.329, 16.062], [10.203, 4.052, 17.463], [8.355, 3.072, 12.581], [9.337, 5.546, 16.162], [2.792, 9.954, 17.99], [5.584, 2.676, 14.642], [4.93, 7.135, 15.423], [8.606, 3.848, 15.311], [5.52, 2.002, 12.238], [8.202, 6.329, 14.952], [2.422, 3.232, 18.07], [9.278, 2.665, 16.512], [2.74, 6.634, 18.048]]}, "structure_after_r2SCAN": {"cell_angstrom": [10.5, 10.5, 29.0], "elements": "O Si O Si O O O O O O Si O Si O O O O Si O Si O O O Si O O Si O O O O Si Si Si O O Si O Si O O O O O O O Si Si Si O Si O Si Si O Si O O O O Si O Si Si O O O O O O Si O O Hf O O Hf Hf Hf Hf O Hf O O Hf O Hf Hf Hf Hf O Hf O O O Hf O O Hf Hf O O O O O O O O O O O Hf Hf O O O O O Hf O Hf Hf O Hf Hf O O O Hf O O O O O O O Hf O O O O O O O Ga Ga O Ga O Ga O O Ga O O Tl O Tl O O Ga O", "tags": "011100111010010010100100011001100000111000110001110100000111101111111011211212222112122221111221122112222122121211212221211211122221121111121211111111111111111111", "positions_angstrom": [[3.092, 1.121, 7.696], [0.297, 8.028, 11.675], [5.326, 5.802, 9.953], [5.914, 8.991, 10.996], [2.183, 6.984, 5.905], [3.866, 6.94, 7.946], [1.654, 2.124, 9.776], [0.166, 6.794, 10.62], [2.659, 0.745, 11.758], [9.058, 6.115, 8.614], [2.757, 9.838, 10.914], [5.565, 9.463, 7.538], [1.804, 0.98, 8.662], [0.547, 2.335, 12.241], [3.583, 2.873, 5.882], [0.832, 9.074, 6.544], [9.347, 2.117, 10.349], [8.568, 6.41, 7.104], [2.123, 10.095, 9.447], [7.041, 9.083, 8.099], [3.903, 4.361, 8.179], [0.079, 4.35, 9.281], [1.005, 6.893, 8.217], [4.42, 4.039, 6.665], [9.868, 6.897, 6.214], [5.861, 7.591, 11.794], [9.47, 2.01, 11.979], [9.535, 0.22, 5.535], [8.294, 2.97, 8.165], [9.498, 8.982, 11.432], [4.36, 9.486, 10.848], [8.001, 0.454, 6.068], [0.483, 0.132, 6.27], [3.167, 1.306, 6.091], [6.786, 10.088, 5.33], [8.024, 4.979, 6.481], [2.834, 5.004, 11.721], [6.796, 5.208, 12.298], [8.281, 4.601, 12.033], [7.524, 7.674, 7.346], [7.779, 2.079, 5.89], [0.487, 0.898, 7.717], [6.765, 8.773, 9.633], [9.544, 5.288, 12.687], [7.997, 10.326, 7.597], [5.934, 3.531, 6.872], [3.774, 6.914, 6.301], [9.16, 3.482, 9.467], [1.912, 2.148, 11.382], [1.785, 8.714, 11.538], [7.532, 3.424, 6.813], [4.252, 5.519, 12.328], [3.947, 5.738, 9.052], [5.308, 9.598, 5.941], [4.627, 8.132, 5.59], [0.841, 7.464, 6.693], [4.285, 0.281, 5.523], [9.054, 0.641, 12.671], [6.895, 10.043, 11.75], [0.254, 7.478, 13.184], [8.385, 9.679, 12.437], [4.343, 5.45, 5.837], [0.048, 6.02, 9.227], [5.588, 6.024, 11.564], [8.272, 4.453, 10.422], [1.621, 5.376, 12.652], [2.931, 3.37, 11.667], [2.762, 5.624, 10.183], [7.998, 8.838, 13.688], [1.712, 0.873, 5.459], [0.324, 5.89, 13.537], [7.098, 8.31, 16.479], [4.276, 2.99, 21.842], [7.076, 8.368, 18.454], [8.486, 1.262, 20.194], [9.477, 8.237, 23.796], [1.899, 8.214, 18.626], [10.774, 2.986, 23.425], [2.862, 8.238, 22.324], [5.526, 2.986, 23.426], [6.997, 9.986, 22.034], [7.259, 1.187, 18.517], [10.92, 8.303, 20.042], [9.526, 6.485, 21.839], [10.026, 10.174, 19.79], [9.476, 1.239, 23.796], [10.774, 6.485, 23.424], [10.775, 9.985, 23.425], [8.111, 1.236, 22.321], [1.857, 4.87, 18.534], [6.028, 10.111, 18.222], [4.39, 2.901, 19.699], [6.06, 6.581, 18.336], [9.526, 9.985, 21.839], [4.228, 8.239, 23.8], [7.071, 4.805, 18.384], [10.925, 1.541, 19.382], [4.227, 4.743, 23.801], [2.861, 4.739, 22.325], [4.564, 6.494, 19.739], [5.678, 2.535, 17.875], [1.418, 4.736, 23.847], [4.227, 1.239, 23.799], [9.477, 4.738, 23.797], [1.749, 6.488, 22.036], [8.707, 6.043, 17.935], [9.527, 2.986, 21.838], [6.67, 8.235, 23.845], [0.761, 9.872, 18.106], [6.999, 2.986, 22.036], [8.413, 1.169, 16.654], [5.525, 9.985, 23.426], [2.133, 1.082, 17.864], [8.327, 7.992, 20.1], [6.67, 1.236, 23.847], [6.384, 4.729, 16.494], [1.748, 2.986, 22.037], [1.748, 9.988, 22.036], [8.112, 4.736, 22.321], [8.636, 9.916, 18.396], [2.861, 1.237, 22.325], [9.748, 6.523, 19.701], [3.105, 8.179, 20.224], [8.111, 8.237, 22.322], [4.572, 10.074, 19.729], [3.124, 4.771, 20.192], [5.716, 1.326, 20.04], [4.276, 9.987, 21.841], [5.525, 6.485, 23.425], [6.997, 6.486, 22.034], [4.277, 6.489, 21.841], [8.371, 4.82, 20.196], [8.313, 3.073, 18.297], [1.419, 8.236, 23.849], [0.706, 6.598, 18.171], [3.382, 1.34, 16.289], [9.74, 3.154, 19.768], [5.589, 4.58, 19.75], [0.474, 4.753, 20.018], [1.419, 1.235, 23.849], [9.977, 8.809, 15.833], [6.67, 4.735, 23.847], [5.585, 8.321, 19.959], [0.606, 5.547, 15.064], [8.45, 8.025, 15.26], [7.243, 3.746, 15.303], [0.543, 1.29, 16.518], [9.787, 10.315, 16.711], [3.126, 1.193, 20.062], [4.879, 2.226, 16.268], [10.677, 3.979, 17.522], [8.357, 3.058, 12.596], [9.676, 5.441, 16.271], [3.237, 9.826, 18.191], [5.93, 2.573, 14.812], [5.287, 6.891, 15.672], [9.014, 3.709, 15.439], [5.576, 1.994, 12.451], [8.48, 6.225, 15.09], [2.863, 3.081, 18.246], [9.718, 2.561, 16.676], [3.215, 6.485, 18.206]]}, "run_times": ["melt and quench of 2 cells with the learned potential PET-MAD, 64 runs (162 atoms): 3,101 to 7,456 s each on 4 vCPUs (AMD EPYC, Intel Xeon).", "r²SCAN relaxation, 126 runs (162 atoms): 112 to 1,014 s each on 16 vCPUs (AMD EPYC, Intel Xeon).", "HSE06 single point, 4 runs (162 atoms): 435 to 557 s each on 16 vCPUs (AMD EPYC)."]}